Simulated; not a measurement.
{"film": "amorphous In–Ga–Zn oxide (In:Ga:Zn = 5:1:6)", "defect": "one added H", "method": "Plane-wave PAW DFT in our DFT code, at the one k-point (¼, ¼, ¼) and at the film's own fixed lattice. r²SCAN found the structures, with the middle of a smooth cutoff at 330 eV in the searches and then at 540 eV. HSE06, DD-PBE0 and HISS are single points at those structures, at 510 eV. DD-PBE0 has 1/ε∞ = 0.256 of exact exchange, by the film's calculated ε∞, and HISS is a double range-separated hybrid. An even number of electrons was relaxed without spin, and then tested for a lower magnetic state in r²SCAN, but in the hybrids only at saddles with a narrow gap. \"HSE06, relaxed\" is no single point, but has each structure converged again in HSE06. At each charge DFT relaxed starting structures about the site, and for a full shell that stayed there a learned potential proposed more. The lowest form at the site was taken, which needn't be the lowest in the cell. Where hops were searched, it then settled, step by step, into any lower minimum that it reaches with its electrons kept, either over less than 0.2 eV or, if that minimum is no hop away, by a way no higher than its lowest hop. Values are for the settled form unless they say otherwise. H was searched throughout one sphere, of radius 3.5 Å about an O, so its forms lie at different places. At +1 it's a hydroxyl. At −1 it was searched as H⁻ on metal, and separately as a hydroxyl beside two electrons that metals trap within 4.2 Å of the H, and a level takes the lower of those in each method unless it says otherwise. That second search mostly began by drawing two metals together as the O between them made way. It had no learned potential, hops or settling, so how fast its form arises is unknown, and charge 0 wasn't started from it. A formation energy has the Fermi level at the conduction edge, counts O from ½O₂ and H from ½H₂ at rest, and has Kumagai and Oba's correction for a charge's images. A level (q/q′) is the Fermi level at which those charges tie. Levels are counted from the same method's conduction edge in the perfect cell, with its atoms at rest, so a negative one is in the gap and a positive one in the band. A hop moves an O or H by over 1.5 Å to another site, or changes what an H is bonded to. It keeps any trapped electrons at every minimum and saddle on its way, and in r²SCAN has a barrier back of at least 0.15 eV. Its barrier is r²SCAN's highest saddle over the start, with no zero-point energy or correction for images. Where it has several, those within 0.1 eV of that one were tested too, and some lower ones, as where its prefactor is large. Its rate adds the waiting time over any of them that lengthens the wait by a quarter or more in some method. An untested one may still be the slowest. A rate is along that one way, and counts no time in any minimum but the start. A hop's end may fall further. A single hop may be undone, so these aren't the activation energies of diffusion. Rates are from harmonic transition-state theory with quantum modes and no thermal expansion, times Skodje and Truhlar's tunnelling factor for a parabolic barrier. A prefactor is one saddle's rate divided by exp(−barrier/kT), so it includes the zero-point energy, which the barrier leaves out. Every method's rate has r²SCAN's prefactor, in which any other mode within 15 cm⁻¹ of zero counts as 15. A site that has no such form, as one that traps nothing, has no value. A hop is a site's lowest of its sort in r²SCAN, even where the defect would sooner ionise. A site has no value where none of that sort was converged, and may have none where its search suggests a lower one, so those that have one needn't be typical. Nor has it one in a method in which the hop is shallow, with a filled level at its start or a counted saddle over the conduction edge or within 0.3 eV of it. Two sites of a cell that give the same values, as where they lead to one form, count once. Each quantity is over the sites that have it in all the methods shown, and a method that lacks over a fifth of its sites isn't shown. Sites are grouped by the metals about the vacant site, the hydroxyl's O or the hydride, and for a level about the O that was taken out.", "film's_making": "The film is modelled by 7 cubic, periodic and stoichiometric cells of 162 atoms, with no surface and no hydrogen of their own. A learned potential cooled each from a melt, at 10 K/ps from 1,900 to 700 K, at no pressure. 1 more of this film's cells was dropped for beginning to crystallise. r²SCAN relaxed the cells to zero pressure, though a cube keeps a shear stress of about 1 GPa, and aged them: it put a vacancy (neutral, and +2) or a proton at each O, or a hydride beside each metal atom, relaxed, undid that and relaxed again, and kept any form that was over 0.04 eV lower with no O–O or metal–metal bond. A wider search can still find lower ones. A sputtered or ALD film isn't made so, and its structure may differ.", "known_errors": {"levels": "At 34 sites r²SCAN's search was repeated with twice the effort and another seed. Of their 60 forms, 49 kept their energy within 0.05 eV. Seven came out lower, by up to 0.4 eV (about 30% of r²SCAN's gap), and four higher, by up to 0.75. Forms in five compositions were relaxed again in cells eight times as large, in r²SCAN at the lower cutoff and with no new search. Some bare vacancies then gave their electrons to the band, and fell by 0.4 to 1.5 eV (30% of r²SCAN's gap or more), so the small cell can hold forms that a film wouldn't. They were all three neutral ones whose filled level lay within 0.3 eV of the conduction edge, three of 13 from there to 0.7, and seven of nine at +1 within 0.6, but none of 13 deeper forms. With electrons kept at the defect, 39 levels moved by 0.05 eV (root mean square; 4% of that gap), and 81 formation energies by 0.06, but 20 others, in which more than five atoms move over 0.5 Å, by 0.18 (15%). At the same structures, 16 r²SCAN levels differed in VASP by 0.04 eV, and 40 formation energies by 0.07 (root mean squares; 3 and 5% of the gap). From each method's conduction edge, 29 levels lay on average 0.57 eV higher in r²SCAN than in the RPA with G₀W₀'s edge, and 0.40 higher in HSE06 (19 and 14% of G₀W₀'s gap). DD-PBE0's and HISS's differed from the RPA's by 2 and 5% of it (root mean squares), though their gaps are 17% wider. Those tests were made before the hydroxyl was searched at −1. With about twice the starts its energy stayed within 0.05 eV at 17 of 24 sites, fell at six, by up to 0.3 eV (about 25% of r²SCAN's gap), and rose at one, by 0.4. A site then also starts from the whole cell's other minima, which lowered about one in eight, by a median of 0.3 eV and up to 1.2. Others may be missed by as much. In cells eight times as large, 20 forms with two electrons trapped beside one H were relaxed again too. Five of the nine whose filled level lay over r²SCAN's conduction edge or within 0.3 eV of it gave them to the band, but none of 11 deeper ones. With their electrons kept, their levels moved by 0.05 eV (root mean square; 3% of r²SCAN's gap). With the hydroxyl, 13 r²SCAN levels differed in VASP by 0.02 eV (2% of the gap), and 11 lay on average 0.57 eV over the RPA's, HSE06's 0.36 over, DD-PBE0's 0.04 under and HISS's 0.06 over (19, 12, 1 and 2% of G₀W₀'s gap). The correction for images puts its whole charge at the H, which by a model of two point charges lowers its level by about 0.02 eV.", "hops": "At 34 sites r²SCAN's search was repeated with twice the effort and another seed. Of their 50 lowest barriers, 37 stayed within 0.05 eV. The rest moved by a median of 24%, and three several-fold, mostly as the defect began in another form. At the full cutoff and with opposite finite differences, 12 hops' r²SCAN prefactors moved by 0.08 of a decade (root mean square; 20%), but the harmonic approximation itself wasn't tested. Converged again in cells eight times as large, in r²SCAN at the lower cutoff, 61 barriers moved by 0.10 eV (root mean square; 12% of their mean), and most where the defect rearranges the film widely. Nine more had saddles whose filled level lay over r²SCAN's conduction edge or within 0.3 eV of it, and at least four of those ionised. Even with their electrons kept at the defect, the nine fell by 25% on average (17% in HSE06 at those structures), and two by over 75%. At the same structures, 31 r²SCAN barriers differed in VASP by 0.05 eV (root mean square; 6%). Against the RPA at the same structures, 36 barriers of defects with H were on average 12% lower in r²SCAN, and 7 to 8% in HSE06 and DD-PBE0, while HISS's scattered by 12%. For 24 of bare vacancies, the root mean square difference was 5% in HSE06 and DD-PBE0, 10% in r²SCAN and 14% in HISS. "}, "lab_check": {"levels": "We found no measured thermodynamic level or formation energy of this defect in an amorphous film, so those and their trends with composition are unchecked. r²SCAN and HSE06 make H a shallow donor in crystalline ZnO, In₂O₃ and β-Ga₂O₃, as H or muonium is observed to be, while DD-PBE0 and HISS put its (+1/−1) level 0.3 eV under β-Ga₂O₃'s conduction edge. In dense amorphous InGaZnO₄ each method makes the lowest H⁺ stabler than the lowest H⁻ up to the conduction edge, in all eight cells, and in HSE06 no neutral atom was stable at any of 58 sites, as measured carriers and muons imply. A hydroxyl beside two trapped electrons, which was searched after that check, is stabler than the cell's lowest H⁺ at the edge in one of them in DD-PBE0 and HISS, and in none in r²SCAN or HSE06. With no bar set, H⁻'s filled level there (at the 50 or so sites where it stood out from the valence band) was on average 27% shallower in HSE06 than a measured state that grows with H but may be OH's, and 3 to 6% deeper in HISS and DD-PBE0. Five of hydrogen's harmonic wavenumbers in crystalline ZnO and In₂O₃ were 5.3% from measured ones in r²SCAN (root mean square, with the stretches' anharmonicity taken out), which just misses our bar of 5%. HSE06's gap of amorphous InGaZnO₄ is 21% under measured ones, and DD-PBE0's and HISS's are 8 to 9% over.", "hops": "We found no measurement of single hops in a film, or of H⁻'s, so only H⁺'s long-range diffusion was tested. For H⁺ in crystalline In₂O₃, HSE06's diffusivity at 450 °C was 6 times the measured one, within our bar of 30 times, but its activation energy was 44% (0.21 eV) too high, which misses our bar of 25%. In amorphous InGaZnO₄, HSE06's diffusivity (a geometric mean of eight cells) was off from four measured ones by a factor of 12 (from the logarithms' root mean square), within the bar of 30, being about 12 times too low at 100 °C and 19 times too high at 400. Its activation energy was 54% (0.44 eV) over the slope through those four, which misses the bar of 25%, and the other methods' were 46 to 68% over. The search was widened after the first comparison, in which HSE06 had a factor of 14 and 61%. The four are from one study, by way of a later paper's figure, of films rich in H whose ratio we took to be 1:1:1, and don't lie on one line: deuterium's slope up to 200 °C is 0.89 eV, and H's from 300 °C is 1.29. In crystalline ZnO, where we set no bar as measured slopes disagree, HSE06's diffusivity at 300 °C was about 85 times two measured ones, which traps may lower. Models of films' anneals and transistors' drift that were built on like calculations have missed their tests against measurements."}, "density_g/cm³": 6.14, "sites": "28 in 7 cells, each chosen at random, apart from its cell's others", "mean_gap_eV": {"r²SCAN": 1.08, "HSE06": 2.17, "DD-PBE0": 2.91, "HISS": 3.06, "HSE06, relaxed": 2.23}, "sites_that_trap_no_further_electrons_in_r²SCAN,_which_alone_searched_them": 0, "other_sites_by_their_stable_charge_at_the_conduction_edge,_before_any_hop": {"r²SCAN": {"+1": 28}, "HSE06": {"+1": 28}, "DD-PBE0": {"+1": 28}, "HISS": {"+1": 27, "−1": 1}, "HSE06, relaxed": {"+1": 24}}, "sites_whose_lowest_way_out_found_in_r²SCAN_is_to_ionise,_by_charge": {"−1": 7}, "the level (+1/−1) from the conduction edge, in eV": {"sites": 24, "mean": {"r²SCAN": 0.94, "HSE06": 0.77, "DD-PBE0": 0.45, "HISS": 0.5, "HSE06, relaxed": 0.74}, "standard_deviation": {"r²SCAN": 0.2, "HSE06": 0.21, "DD-PBE0": 0.21, "HISS": 0.21, "HSE06, relaxed": 0.21}, "least": {"r²SCAN": 0.53, "HSE06": 0.33, "DD-PBE0": 0.0, "HISS": -0.01, "HSE06, relaxed": 0.3}, "most": {"r²SCAN": 1.34, "HSE06": 1.2, "DD-PBE0": 0.88, "HISS": 0.85, "HSE06, relaxed": 1.16}, "note": "At 17 of those 24 sites it rests on a form that is shallow in r²SCAN, with a filled level over the conduction edge or within 0.3 eV of it, and half or more of such forms ionised in a larger cell."}, "the level (+1/−1) from the conduction edge once each charge has made the most downhill of its lowest few hops, if any, in eV": {"sites": 24, "mean": {"r²SCAN": 0.93, "HSE06": 0.77, "DD-PBE0": 0.45, "HISS": 0.48, "HSE06, relaxed": 0.73}, "standard_deviation": {"r²SCAN": 0.2, "HSE06": 0.19, "DD-PBE0": 0.19, "HISS": 0.19, "HSE06, relaxed": 0.19}, "least": {"r²SCAN": 0.53, "HSE06": 0.33, "DD-PBE0": 0.0, "HISS": -0.01, "HSE06, relaxed": 0.3}, "most": {"r²SCAN": 1.34, "HSE06": 1.2, "DD-PBE0": 0.88, "HISS": 0.85, "HSE06, relaxed": 1.16}, "note": "At 17 of those 24 sites it rests on a form that is shallow in r²SCAN, with a filled level over the conduction edge or within 0.3 eV of it, and half or more of such forms ionised in a larger cell."}, "the formation energy at charge +1, in eV": {"sites": 27, "mean": {"r²SCAN": -1.1, "HSE06": -0.94, "DD-PBE0": -0.62, "HISS": -0.62, "HSE06, relaxed": -0.9}, "standard_deviation": {"r²SCAN": 0.18, "HSE06": 0.2, "DD-PBE0": 0.2, "HISS": 0.24, "HSE06, relaxed": 0.2}, "least": {"r²SCAN": -1.44, "HSE06": -1.33, "DD-PBE0": -1.02, "HISS": -1.2, "HSE06, relaxed": -1.33}, "most": {"r²SCAN": -0.63, "HSE06": -0.39, "DD-PBE0": -0.06, "HISS": 0.04, "HSE06, relaxed": -0.36}, "HSE06's_mean_by_the_metals": {"In2Zn": "-0.92 at 12 sites", "In3": "-1.02 at 4 sites", "InZn2": "-1.02 at 7 sites"}}, "the formation energy at charge −1, in eV": {"sites": 25, "mean": {"r²SCAN": 0.77, "HSE06": 0.61, "DD-PBE0": 0.29, "HISS": 0.38, "HSE06, relaxed": 0.57}, "standard_deviation": {"r²SCAN": 0.43, "HSE06": 0.44, "DD-PBE0": 0.45, "HISS": 0.49, "HSE06, relaxed": 0.44}, "least": {"r²SCAN": 0.01, "HSE06": -0.23, "DD-PBE0": -0.56, "HISS": -0.56, "HSE06, relaxed": -0.27}, "most": {"r²SCAN": 1.46, "HSE06": 1.31, "DD-PBE0": 0.99, "HISS": 1.05, "HSE06, relaxed": 1.28}, "note": "At 18 of those 25 sites it rests on a form that is shallow in r²SCAN, with a filled level over the conduction edge or within 0.3 eV of it, and half or more of such forms ionised in a larger cell."}, "the highest filled Kohn–Sham level with over 8% on H, where that is near or over the valence edge, at charge −1, from the conduction edge, in eV": {"sites": 21, "mean": {"r²SCAN": -0.78, "HSE06": -1.71, "DD-PBE0": -2.44, "HISS": -2.5, "HSE06, relaxed": -1.76}, "standard_deviation": {"r²SCAN": 0.12, "HSE06": 0.14, "DD-PBE0": 0.14, "HISS": 0.15, "HSE06, relaxed": 0.12}, "least": {"r²SCAN": -0.99, "HSE06": -1.94, "DD-PBE0": -2.68, "HISS": -2.7, "HSE06, relaxed": -1.95}, "most": {"r²SCAN": -0.5, "HSE06": -1.36, "DD-PBE0": -2.09, "HISS": -2.12, "HSE06, relaxed": -1.47}, "HSE06's_mean_by_the_metals": {"In2": "-1.70 at 3 sites", "InZn": "-1.64 at 5 sites", "Zn2": "-1.68 at 4 sites"}, "note": "It leaves out any site whose level is buried in the valence band in one of these methods, and so may be too shallow."}, "the trapped electrons' Kohn–Sham level, where it's the highest filled one, at charge −1, from the conduction edge, in eV": {"sites": 25, "mean": {"r²SCAN": -0.13, "HSE06": -0.68, "DD-PBE0": -1.37, "HISS": -1.15, "HSE06, relaxed": -0.8}, "standard_deviation": {"r²SCAN": 0.25, "HSE06": 0.34, "DD-PBE0": 0.36, "HISS": 0.43, "HSE06, relaxed": 0.28}, "least": {"r²SCAN": -0.61, "HSE06": -1.29, "DD-PBE0": -2.0, "HISS": -1.88, "HSE06, relaxed": -1.37}, "most": {"r²SCAN": 0.37, "HSE06": 0.09, "DD-PBE0": -0.52, "HISS": -0.09, "HSE06, relaxed": -0.25}, "note": "It leaves out any site whose level is buried in the valence band in one of these methods, and so may be too shallow. At 19 of those 25 sites it rests on a form that is shallow in r²SCAN, with a filled level over the conduction edge or within 0.3 eV of it, and half or more of such forms ionised in a larger cell."}, "the level (+1/−1) from the conduction edge with H⁻ alone at −1, in eV": {"sites": 27, "mean": {"r²SCAN": 1.21, "HSE06": 1.07, "DD-PBE0": 0.74, "HISS": 0.73, "HSE06, relaxed": 1.03}, "standard_deviation": {"r²SCAN": 0.16, "HSE06": 0.16, "DD-PBE0": 0.16, "HISS": 0.19, "HSE06, relaxed": 0.16}, "least": {"r²SCAN": 0.93, "HSE06": 0.73, "DD-PBE0": 0.4, "HISS": 0.32, "HSE06, relaxed": 0.69}, "most": {"r²SCAN": 1.58, "HSE06": 1.42, "DD-PBE0": 1.09, "HISS": 1.05, "HSE06, relaxed": 1.39}}, "the formation energy at charge −1 with H⁻ alone, in eV": {"sites": 28, "mean": {"r²SCAN": 1.32, "HSE06": 1.21, "DD-PBE0": 0.87, "HISS": 0.84, "HSE06, relaxed": 1.17}, "standard_deviation": {"r²SCAN": 0.29, "HSE06": 0.29, "DD-PBE0": 0.29, "HISS": 0.32, "HSE06, relaxed": 0.29}, "least": {"r²SCAN": 0.73, "HSE06": 0.48, "DD-PBE0": 0.15, "HISS": 0.01, "HSE06, relaxed": 0.44}, "most": {"r²SCAN": 1.96, "HSE06": 1.77, "DD-PBE0": 1.44, "HISS": 1.45, "HSE06, relaxed": 1.74}, "HSE06's_mean_by_the_metals": {"In2": "1.31 at 3 sites", "InZn": "1.38 at 8 sites", "InZn2": "0.71 at 3 sites", "Zn2": "1.09 at 6 sites"}}, "the energy at charge −1 of the hydroxyl beside trapped electrons, over H⁻'s, in eV": {"sites": 25, "mean": {"r²SCAN": -0.53, "HSE06": -0.58, "DD-PBE0": -0.56, "HISS": -0.42, "HSE06, relaxed": -0.58}, "standard_deviation": {"r²SCAN": 0.39, "HSE06": 0.38, "DD-PBE0": 0.38, "HISS": 0.42, "HSE06, relaxed": 0.38}, "least": {"r²SCAN": -1.47, "HSE06": -1.44, "DD-PBE0": -1.44, "HISS": -1.42, "HSE06, relaxed": -1.45}, "most": {"r²SCAN": 0.12, "HSE06": -0.01, "DD-PBE0": 0.01, "HISS": 0.21, "HSE06, relaxed": 0.0}, "note": "At 19 of those 25 sites it rests on a form that is shallow in r²SCAN, with a filled level over the conduction edge or within 0.3 eV of it, and half or more of such forms ionised in a larger cell."}, "the barrier of the lowest hop found at charge +1 (the proton moves to another O), in eV": {"sites": 26, "mean": {"r²SCAN": 0.57, "HSE06": 0.6, "DD-PBE0": 0.61, "HISS": 0.67, "HSE06, relaxed": 0.6}, "standard_deviation": {"r²SCAN": 0.23, "HSE06": 0.25, "DD-PBE0": 0.25, "HISS": 0.28, "HSE06, relaxed": 0.25}, "least": {"r²SCAN": 0.22, "HSE06": 0.21, "DD-PBE0": 0.21, "HISS": 0.2, "HSE06, relaxed": 0.21}, "most": {"r²SCAN": 1.25, "HSE06": 1.36, "DD-PBE0": 1.37, "HISS": 1.54, "HSE06, relaxed": 1.36}, "HSE06's_mean_by_the_metals": {"In2Zn": "0.60 at 11 sites", "In3": "0.55 at 4 sites", "InZn2": "0.69 at 7 sites"}}, "log10 of the rate per second of the lowest hop found at charge +1 (the proton moves to another O), at 100 °C": {"sites": 26, "mean": {"r²SCAN": 6.5, "HSE06": 6.1, "DD-PBE0": 6.0, "HISS": 5.2, "HSE06, relaxed": 6.1}, "standard_deviation": {"r²SCAN": 3.1, "HSE06": 3.1, "DD-PBE0": 3.1, "HISS": 3.4, "HSE06, relaxed": 3.1}}, "log10 of the rate per second of the lowest hop found at charge +1 (the proton moves to another O), at 250 °C": {"sites": 26, "mean": {"r²SCAN": 8.3, "HSE06": 8.0, "DD-PBE0": 8.0, "HISS": 7.4, "HSE06, relaxed": 8.0}, "standard_deviation": {"r²SCAN": 2.1, "HSE06": 2.2, "DD-PBE0": 2.2, "HISS": 2.4, "HSE06, relaxed": 2.2}}, "log10 of the rate per second of the lowest hop found at charge +1 (the proton moves to another O), at 400 °C": {"sites": 26, "mean": {"r²SCAN": 9.3, "HSE06": 9.1, "DD-PBE0": 9.1, "HISS": 8.6, "HSE06, relaxed": 9.1}, "standard_deviation": {"r²SCAN": 1.6, "HSE06": 1.6, "DD-PBE0": 1.6, "HISS": 1.8, "HSE06, relaxed": 1.6}, "note": "At 1 of the 28 sites the hop is too fast for the theory in some method, and the mean takes its formula's rate all the same, up to kT/h."}, "the barrier of the lowest hop found at charge −1 (H moves among the metals), in eV": {"sites": 22, "mean": {"r²SCAN": 0.78, "HSE06": 0.8, "DD-PBE0": 0.8, "HISS": 0.87, "HSE06, relaxed": 0.8}, "standard_deviation": {"r²SCAN": 0.37, "HSE06": 0.37, "DD-PBE0": 0.38, "HISS": 0.44, "HSE06, relaxed": 0.38}, "least": {"r²SCAN": 0.25, "HSE06": 0.32, "DD-PBE0": 0.31, "HISS": 0.21, "HSE06, relaxed": 0.31}, "most": {"r²SCAN": 1.68, "HSE06": 1.7, "DD-PBE0": 1.71, "HISS": 1.87, "HSE06, relaxed": 1.71}, "HSE06's_mean_by_the_metals": {"InZn": "0.62 at 5 sites", "Zn2": "0.88 at 6 sites"}, "note": "In r²SCAN the defect would probably ionise first at 4 of them."}, "log10 of the rate per second of the lowest hop found at charge −1 (H moves among the metals), at 100 °C": {"sites": 22, "mean": {"r²SCAN": 2.7, "HSE06": 2.5, "DD-PBE0": 2.5, "HISS": 1.6, "HSE06, relaxed": 2.5}, "standard_deviation": {"r²SCAN": 4.6, "HSE06": 4.6, "DD-PBE0": 4.6, "HISS": 5.3, "HSE06, relaxed": 4.6}}, "log10 of the rate per second of the lowest hop found at charge −1 (H moves among the metals), at 250 °C": {"sites": 22, "mean": {"r²SCAN": 5.6, "HSE06": 5.5, "DD-PBE0": 5.5, "HISS": 4.9, "HSE06, relaxed": 5.5}, "standard_deviation": {"r²SCAN": 3.3, "HSE06": 3.2, "DD-PBE0": 3.2, "HISS": 3.7, "HSE06, relaxed": 3.2}}, "log10 of the rate per second of the lowest hop found at charge −1 (H moves among the metals), at 400 °C": {"sites": 22, "mean": {"r²SCAN": 7.3, "HSE06": 7.2, "DD-PBE0": 7.2, "HISS": 6.7, "HSE06, relaxed": 7.2}, "standard_deviation": {"r²SCAN": 2.5, "HSE06": 2.5, "DD-PBE0": 2.5, "HISS": 2.8, "HSE06, relaxed": 2.5}}, "the barrier of the lowest hop found at charge −1 (from H on metal to a hydroxyl), in eV": {"sites": 8, "mean": {"HSE06": 1.23, "DD-PBE0": 1.24, "HISS": 1.38, "HSE06, relaxed": 1.23}, "standard_deviation": {"HSE06": 0.22, "DD-PBE0": 0.23, "HISS": 0.27, "HSE06, relaxed": 0.23}, "least": {"HSE06": 0.86, "DD-PBE0": 0.87, "HISS": 0.99, "HSE06, relaxed": 0.85}, "most": {"HSE06": 1.53, "DD-PBE0": 1.55, "HISS": 1.8, "HSE06, relaxed": 1.54}, "note": "In r²SCAN the defect would probably ionise first at 2 of them, and the hop is shallow at 8 of them, where a larger cell would probably lower its barrier."}, "log10 of the rate per second of the lowest hop found at charge −1 (from H on metal to a hydroxyl), at 100 °C": {"sites": 8, "mean": {"HSE06": -2.4, "DD-PBE0": -2.6, "HISS": -4.5, "HSE06, relaxed": -2.4}, "standard_deviation": {"HSE06": 2.9, "DD-PBE0": 2.9, "HISS": 3.4, "HSE06, relaxed": 3.0}}, "log10 of the rate per second of the lowest hop found at charge −1 (from H on metal to a hydroxyl), at 250 °C": {"sites": 8, "mean": {"HSE06": 2.0, "DD-PBE0": 1.9, "HISS": 0.6, "HSE06, relaxed": 2.1}, "standard_deviation": {"HSE06": 2.0, "DD-PBE0": 2.1, "HISS": 2.4, "HSE06, relaxed": 2.1}}, "log10 of the rate per second of the lowest hop found at charge −1 (from H on metal to a hydroxyl), at 400 °C": {"sites": 8, "mean": {"HSE06": 4.6, "DD-PBE0": 4.4, "HISS": 3.4, "HSE06, relaxed": 4.6}, "standard_deviation": {"HSE06": 1.6, "DD-PBE0": 1.6, "HISS": 1.9, "HSE06, relaxed": 1.6}}}